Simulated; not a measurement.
{"formula": "SrBiO2Cl", "space_group": "Cmcm", "property": "band gap", "method": {"name": "HSE06, without phonons or spin–orbit coupling, but for the values that name the coupling", "program": "dft", "known_error": "In our tests on 56 compounds of Tl, Pb or Bi, HSE06 without spin–orbit coupling missed the measured gap by 0.5 eV on average, and was usually too wide."}, "notes": ["HSE06's band edges were sought on its k-mesh, at points where the ground state's bands lie at or near their edges, and where its own levels pointed to a narrower gap. So a place that symmetry doesn't fix is usually taken from those bands, and is only rough.", "The change that spin–orbit coupling makes to the gap is from HSE06 made self-consistent with it.", "In our tests on 16 gaps under 4 eV, HSE06 with the coupling was 0.2 eV narrower than measured on average, and it can be 1 eV narrower in an ionic crystal.", "Coordinates of k are in the reciprocal axes of the conventional cell."], "structure": {"cell": {"a": 5.734, "b": 12.461, "c": 5.612}, "sites": [["Sr", "4c", 0, 0.1096, 0.25], ["Bi", "4c", 0, 0.4182, 0.25], ["O", "8e", 0.267, 0, 0], ["Cl", "4c", 0, 0.7556, 0.25]], "relaxed_in": "r²SCAN", "starting_structure": "a calculated one from the Materials Project"}, "values": {"band_gap_eV": 4.5, "gap_type": "indirect", "valence_top_at": "zone-boundary point k = (0.5, 0.5, 0)", "conduction_bottom_at": "zone-boundary point k = (0, 1, 0)", "least_direct_gap_eV": 4.6, "least_direct_gap_at": "near k = (0.41, 0.04, 0)", "band_gap_with_spin_orbit_eV": 4.22, "least_direct_gap_with_spin_orbit_eV": 4.28}, "measured": ["Measured: band gap 3.5 eV (powder)."], "ground_state": {"method": "r²SCAN", "program": "dft", "energy_above_hull_meV_per_atom": 0, "band_gap_eV": 3.87, "band_gap_with_spin_orbit_eV": 3.58, "magnetic_order": "none"}, "run_times": {"this_property": ["HSE06 single point with band energies, 2 runs (10 atoms): 11 s (3×3×3 k-mesh, bands at 4 k-points) and 12 s (36 k-points, bands at 3 k-points) on 16 vCPUs (AMD EPYC).", "HSE06+SOC single point with band energies (10 atoms, 3×3×3 k-mesh, bands at 4 k-points): 67 s on 16 vCPUs (AMD EPYC).", "Together these used 24 vCPU-minutes."]}}